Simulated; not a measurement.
{"formula": "CuCo5Te8", "space_group": "F-43m", "property": "electric field gradients and quadrupole couplings", "method": {"name": "r²SCAN", "program": "dft", "known_error": "In our tests on 74 crystals, none a known magnet or with a U, 83 quadrupole couplings lay typically 10% from the measured ones, but small ones can be far off, and in four salts with nearly degenerate d orbitals Fe's Mössbauer splittings were mostly 1.6 to 3 times too large."}, "notes": ["The gradients are for atoms at rest. Vzz is the tensor's principal value of largest size. A coupling is the size of eQVzz/h, for the isotope's tabulated quadrupole moment Q (Stone, IAEA, INDC(NDS)-0833, 2021). A site's number counts its element's sites in the structure's order.", "Spin–orbit coupling is left out, which can move the gradients at and beside Te. In our tests it moved some heavy elements' by next to nothing, and Bi's in Bi₂Se₃ by over half.", "The gradients are those of the magnetic state, whose order, uneven filling of the orbitals or slight distortion can give a site a gradient or an asymmetry that the structure's symmetry forbids. Where it makes a site's atoms differ, the largest is given. An NQR line leaves out the hyperfine field of that order, which would split it.", "The remaining notes are on the crystal's structure and ground state.", "r²SCAN can give a metal moments that are too large, or that the real one lacks, and can choose the wrong order.", "r²SCAN puts the magnetic metals Cr, Fe and Co too low in energy beside many of their compounds, so this crystal's energy above the hull may be too high."], "caution": "Some of these results are doubtful; see the notes after them.", "values": {"sites": {"Cu": {"Vzz_1e21_V_per_m2": 0.0}, "Co1": {"Vzz_1e21_V_per_m2": 0.0}, "Co2": {"Vzz_1e21_V_per_m2": -2.36, "asymmetry": 0.0, "Vzz_axis": "along ⟨111⟩", "isotope": "59Co", "quadrupole_coupling_size_MHz": 23.9, "highest_NQR_line_MHz": 5.13}, "Te1": {"Vzz_1e21_V_per_m2": null}, "Te2": {"Vzz_1e21_V_per_m2": 1.47, "asymmetry": 0.0}}}, "structure": {"cell": {"a": 10.702}, "sites": [["Cu", "4a", 0, 0, 0], ["Co", "4c", 0.25, 0.25, 0.25], ["Co", "16e", 0.6255, 0.6255, 0.6255], ["Te", "16e", 0.386, 0.386, 0.386], ["Te", "16e", 0.8625, 0.8625, 0.8625]], "relaxed_in": "r²SCAN", "starting_structure": "a calculated one, made by putting other elements into a structure from the Materials Project or the Crystallography Open Database and relaxing it with the learned potential PET-OMat"}, "ground_state": {"method": "r²SCAN", "program": "dft", "energy_above_hull_meV_per_atom": 28, "magnetic_order": "ferromagnetic"}, "notes_on_the_results": {"notes": ["In 10²¹ V/m², Vzz comes out as +0.27 (asymmetry 0.00) at Te1. That isn't given as a value, since it changes much with the k-points.", "By Löwdin's projections, Co2's d orbitals hold 7.97 electrons, and dxy + dx²−y² − (dxz + dyz)/2 − dz² is −0.06, with z along the axis of Vzz. These counts move charge from anions to cations, so they compare only between sites with like neighbours, and to about 0.03 electron. A positive imbalance makes Vzz more positive, but uneven p orbitals, which aren't counted, often outweigh it.", "At Te2, a coarser mesh of k-points may change the gradient by up to a quarter, or by 0.04 × 10²¹ V/m² where it is small."]}, "run_times": {"this_property": ["r²SCAN single point with electric field gradients, 2 runs (14 atoms, spin-polarised): 33 s (7×7×7 k-mesh) and 63 s (9×9×9 k-mesh) on 16 vCPUs (AMD EPYC).", "r²SCAN single point (14 atoms, 7×7×7 k-mesh, spin-polarised): 51 s on 16 vCPUs (Intel Xeon).", "Together these used 39 vCPU-minutes."]}}